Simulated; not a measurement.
{"formula": "Sr2GeO4", "space_group": "I4/mmm", "property": "phonon spectrum", "method": {"name": "harmonic phonons by finite displacements in r²SCAN", "program": "The DFT code for the forces and phonopy 4.13 for the interpolation, with our own scripts for the force constants and sums", "known_error": "In our tests of r²SCAN on insulators without moments, the highest optical frequency at Γ, without any longitudinal shift, was typically 1.3% from the measured one (91 crystals) and the entropy at 298 K 1.2% (62), with nine in ten within about 6 and 4%, but one soft polar mode was 30% too low."}, "notes": ["The force constants are from frozen waves at 10 distinct wavevectors, on a superlattice that is at least 10 Å across.", "The LO–TO splitting is from Born charges and ε∞ found by perturbation theory with r²SCAN.", "The optical frequencies at Γ are without the shift of the longitudinal modes.", "The sums over the modes are given whether or not the crystal survives to each temperature, and leave out anharmonicity and thermal expansion.", "An instability between the calculated wavevectors could be missed, as could a weak one to a uniform strain.", "The Debye temperature is that of a Debye spectrum with the same mean frequency, and can lie far from the usual one, which rests on the sound waves.", "The dispersion's lines are in the reciprocal axes of the conventional cell, and run from Γ up to the wave that doubles the primitive cell. A point with * is interpolated, which is least sure for the lowest branches, and can make a real mode imaginary. At ζ = 0 the longitudinal modes have their shift for that direction.", "Wavevectors q are in the reciprocal axes of the conventional cell.", "The remaining notes are on the crystal's structure and ground state.", "The gap in r²SCAN is typically 20 to 30% too narrow, by our tests."], "values": {"has_imaginary_modes": false, "highest_frequency_cm-1": 756, "optical_frequencies_at_gamma_cm-1": [131, 131, 174, 174, 215, 215, 272, 272, 315, 315, 319, 319, 342, 409, 542, 568, 613, 613], "highest_longitudinal_frequency_at_gamma_cm-1": 682, "frequencies_at_zone_boundary_cm-1": {"q = (0, 0, 1)": [71, 71, 113, 113, 144, 175, 175, 184, 211, 279, 279, 309, 309, 319, 319, 340, 492, 613, 613, 613, 619], "q = (1/2, 0, 1/2)": [118, 118, 131, 136, 156, 178, 190, 200, 241, 281, 288, 329, 336, 356, 381, 427, 484, 487, 557, 609, 704], "q = (1/2, 1/2, 0)": [129, 133, 143, 151, 155, 174, 177, 178, 221, 265, 279, 283, 412, 422, 422, 426, 430, 435, 484, 531, 756]}, "dispersion_cm-1": {"(ζ, 0, 0)": {"ζ = 0": [0, 0, 0, 131, 131, 174, 191, 215, 215, 272, 307, 315, 319, 319, 342, 409, 505, 542, 568, 613, 682], "ζ = 1/4*": [81, 81, 126, 127, 135, 173, 176, 212, 257, 265, 278, 322, 327, 334, 373, 430, 493, 526, 541, 612, 697], "ζ = 1/2": [118, 119, 123, 149, 154, 178, 193, 193, 243, 281, 288, 329, 336, 356, 379, 428, 465, 514, 549, 609, 704], "ζ = 3/4*": [99, 106, 113, 116, 174, 178, 187, 195, 228, 256, 288, 314, 323, 336, 367, 375, 484, 527, 578, 610, 697], "ζ = 1": [71, 71, 113, 113, 144, 175, 175, 184, 211, 279, 279, 309, 309, 319, 319, 340, 492, 613, 613, 613, 619]}, "(ζ, ζ, 0)": {"ζ = 0": [0, 0, 0, 131, 131, 174, 191, 215, 215, 272, 307, 315, 319, 319, 342, 409, 505, 542, 568, 613, 682], "ζ = 1/8*": [54, 55, 97, 128, 138, 172, 187, 216, 233, 280, 285, 306, 317, 329, 376, 416, 500, 541, 542, 598, 703], "ζ = 1/4": [96, 101, 128, 141, 148, 175, 210, 211, 240, 255, 276, 303, 326, 370, 409, 427, 477, 509, 539, 550, 733], "ζ = 3/8*": [119, 128, 141, 145, 147, 186, 191, 210, 223, 254, 274, 288, 375, 405, 429, 431, 440, 479, 492, 534, 751], "ζ = 1/2": [129, 133, 143, 151, 155, 174, 177, 178, 221, 265, 279, 283, 412, 422, 422, 426, 430, 435, 484, 531, 756]}, "(0, 0, ζ)": {"ζ = 0": [0, 0, 0, 131, 131, 174, 174, 215, 247, 272, 272, 315, 315, 319, 319, 342, 494, 568, 613, 613, 656], "ζ = 1/4*": [24, 24, 45, 129, 129, 175, 175, 211, 244, 273, 273, 314, 314, 319, 319, 341, 493, 572, 613, 613, 653], "ζ = 1/2": [46, 46, 87, 124, 124, 175, 175, 203, 233, 275, 275, 312, 312, 320, 320, 341, 493, 583, 613, 613, 645], "ζ = 3/4*": [63, 63, 117, 117, 124, 175, 175, 193, 218, 278, 278, 310, 310, 319, 319, 340, 493, 598, 613, 613, 632], "ζ = 1": [71, 71, 113, 113, 144, 175, 175, 184, 211, 279, 279, 309, 309, 319, 319, 340, 492, 613, 613, 613, 619]}}, "density_of_states": {"bin_width_cm-1": 40, "percent_of_modes": [0, 1, 6, 14, 12, 8, 7, 10, 5, 6, 7, 4, 6, 5, 3, 2, 0, 2, 2]}, "mean_frequency_cm-1": 315, "mean_frequency_by_element_cm-1": {"Sr": 153, "Ge": 276, "O": 405}, "debye_temperature_of_the_mean_frequency_K": 604, "widest_gap_cm-1": 0, "zero_point_energy_meV_per_atom": 58.5, "vibrational_free_energy_meV_per_atom": {"50 K": 58, "100 K": 57, "200 K": 47, "298 K": 29, "600 K": -63, "1000 K": -242}, "vibrational_entropy_J_per_K_mol_atoms": {"50 K": 1.0, "100 K": 4.9, "200 K": 13.8, "298 K": 21.1, "600 K": 36.6, "1000 K": 48.9}, "isochoric_heat_capacity_J_per_K_mol_atoms": {"50 K": 2.9, "100 K": 8.9, "200 K": 16.6, "298 K": 20.2, "600 K": 23.5, "1000 K": 24.4}, "isochoric_specific_heat_at_298_K_J_per_g_K": 0.453, "mean_on_site_force_constant_N_per_m": {"Sr": 137, "Ge": 385, "O": 177}, "rms_displacement_along_one_axis_at_298_K_Å": {"Sr": 0.071, "Ge": 0.055, "O": 0.078}, "rms_displacement_along_one_axis_at_0_K_Å": {"Sr": 0.037, "Ge": 0.032, "O": 0.056}, "rms_displacement_by_axis_at_298_K_Å": {"Sr": {"c": 0.064, "perpendicular to c": 0.074}, "Ge": {"c": 0.056, "perpendicular to c": 0.054}, "O": {"c": 0.077, "perpendicular to c": 0.079}}}, "structure": {"cell": {"a": 3.835, "c": 12.348}, "sites": [["Sr", "4e", 0, 0, 0.3557], ["Ge", "2a", 0, 0, 0], ["O", "4c", 0, 0.5, 0], ["O", "4e", 0, 0, 0.1536]], "relaxed_in": "r²SCAN", "starting_structure": "a calculated one from the Open Quantum Materials Database"}, "ground_state": {"method": "r²SCAN", "program": "dft", "energy_above_hull_meV_per_atom": 75, "magnetic_order": "none"}, "notes_on_the_results": {"notes": ["The zone's boundary is listed only where a wave doubles the cell. The softest mode there has 53% of its kinetic energy on Sr, 28% on Ge and 19% on O, and moves the atoms mostly perpendicular to c.", "The spectrum has no gap wider than 6 cm⁻¹.", "The remaining notes are on the crystal's structure and ground state.", "The crystal lies 75 meV per atom above another structure of this formula, one from the Materials Project in space group Pna2_1."]}, "run_times": {"this_property": ["r²SCAN single point, 17 runs: from 12 s (7 atoms, 256 k-points) to 50 s (14 atoms, 128 k-points) on 4 vCPUs (Intel Xeon), summing to 9.8 min.", "r²SCAN single point, 32 runs: from 7 s (14 atoms, 128 k-points) to 31 s (28 atoms, 64 k-points) on 16 vCPUs, summing to 8.3 min.", "r²SCAN DFPT permittivity and Born charges with their ground state (7 atoms, 100 k-points, further k-points of its own for the field's response): 18 s on 4 vCPUs (Intel Xeon).", "phonopy, phonon spectrum and thermal properties from given force constants (7 atoms): 2 s on 4 vCPUs (Intel Xeon).", "phonopy, phonon density of states from given force constants (7 atoms): 2 s on 4 vCPUs (Intel Xeon).", "phonopy, phonon dispersion from given force constants (7 atoms): 1 s on 4 vCPUs (Intel Xeon).", "Together these used 2.9 vCPU-hours."]}}